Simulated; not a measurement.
{"formula": "MnNi4Ga", "space_group": "C2/m", "property": "orbital make-up of the electronic states", "method": {"name": "r²SCAN, with Löwdin's projections of the states", "program": "our DFT code", "known_error": "In our tests on 61 crystals, our DFT code and VASP agreed within 0.05 eV on a centre and 1 point on a share nine times in ten, but another choice of orbitals often changes a share by 10 to 60% of itself, and typically moves a centre by 0.1 eV, or by 0.3 for an early metal's d and 0.7 for a metal's p."}, "notes": ["Our DFT code projects the states on free atoms' orbitals, made orthogonal by Löwdin's method, and our own script averages over energy, so counts and shares are approximate.", "A shell's centre is the mean energy of the middle 80% of its filled states, over all its element's atoms, and its marks are the means around their 10% and 90% points. Its count includes its share of the bonds, so a formally empty shell has one too.", "Energies are from the Fermi level, and states are counted down to −12 eV, or −17 for Ga 4s and Ga 4p. A shell may have gaps between its marks, so its centre is a mean and needn't be a level. Weight in a distant band can pull a mark far out, and the centre too.", "Densities of states are of both spins, and are converged to about 5%, except beside narrow peaks and in dips. Those at the Fermi level are averaged over about 0.1 eV, so beside a steep edge they take in its tail.", "The rest of the states lies in shells that aren't named, such as most elements' outer s, or in no orbital, as between the atoms. Most metals' empty p shells aren't projected on, so their neighbours' counts and shares take in part of that weight.", "The remaining notes are on the crystal's structure and ground state.", "r²SCAN can give a metal moments that are too large, or that the real one lacks, and can choose the wrong order."], "structure": {"cell": {"a": 8.069, "b": 3.451, "c": 5.166, "beta": 108.55}, "sites": [["Mn", "2a", 0, 0, 0], ["Ni", "4i", 0.3321, 0, 0.1656], ["Ni", "4i", 0.3344, 0, 0.6651], ["Ga", "2c", 0, 0, 0.5]], "relaxed_in": "r²SCAN", "starting_structure": "a calculated one from the Alexandria database"}, "values": {"filled_shells": {"Mn 3d": {"electrons_per_atom": 5.6, "centre_eV": -2.83, "lower_mark_eV": -4.6, "upper_mark_eV": -0.9}, "Ni 3d": {"electrons_per_atom": 8.9, "centre_eV": -1.81, "lower_mark_eV": -3.6, "upper_mark_eV": -0.5}, "Ga 4s": {"electrons_per_atom": 1.3, "centre_eV": -7.67, "lower_mark_eV": -9.7, "upper_mark_eV": -3.4}, "Ga 4p": {"electrons_per_atom": 2.7, "centre_eV": -4.11, "lower_mark_eV": -6.8, "upper_mark_eV": -1.4}}, "states_at_the_fermi_level_per_eV_per_atom": 0.65, "mean_states_per_eV_per_atom_in_ranges_from_the_fermi_level": {"−1.5 to 0 eV": 1.88, "−0.3 to 0 eV": 1.13, "0 to 0.3 eV": 0.5, "0 to 1.5 eV": 0.49}, "shares_at_the_fermi_level_percent": {"Ni 3d": 75, "Mn 3d": 8, "Ga 4p": 5, "Ga 4s": 2, "the rest": 11}, "states_at_the_fermi_level_per_eV_per_atom_of_its_element": {"Mn 3d": 0.32, "Ni 3d": 0.73, "Ga 4s": 0.067, "Ga 4p": 0.18}}, "ground_state": {"method": "r²SCAN", "program": "our DFT code", "energy_above_hull_meV_per_atom": 71, "magnetic_order": "antiferromagnetic"}, "notes_on_the_results": {"notes": ["Within 1.5 eV of the Fermi level the density of states, per eV and atom and averaged over about 0.1 eV, is highest (2.37) at −0.60 eV. Within 1.5 eV of the Fermi level it is lowest (0.31) at +0.60 eV."]}, "run_times": {"this_property": ["Our DFT code, r²SCAN single point with density of states (12 atoms, 350 k-points, 2,394-point k-mesh for the density of states, spin-polarised): 2.4 min on 16 vCPUs (AMD EPYC)."]}}